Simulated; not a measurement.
{"formula": "YCo2Ga2", "space_group": "P4/nmm", "property": "electric field gradients and quadrupole couplings", "method": {"name": "r²SCAN", "program": "dft", "known_error": "In our tests on 74 crystals, none a known magnet or with a U, 83 quadrupole couplings lay typically 10% from the measured ones, but small ones can be far off, and in four salts with nearly degenerate d orbitals Fe's Mössbauer splittings were mostly 1.6 to 3 times too large."}, "notes": ["The gradients are for atoms at rest. Vzz is the tensor's principal value of largest size. A coupling is the size of eQVzz/h, for the isotope's tabulated quadrupole moment Q (Stone, IAEA, INDC(NDS)-0833, 2021). A site's number counts its element's sites in the structure's order.", "The gradients are those of the magnetic state, whose order, uneven filling of the orbitals or slight distortion can give a site a gradient or an asymmetry that the structure's symmetry forbids. Where it makes a site's atoms differ, the largest is given. An NQR line leaves out the hyperfine field of that order, which would split it.", "The remaining notes are on the crystal's structure and ground state.", "r²SCAN puts the magnetic metals Cr, Fe and Co too low in energy beside many of their compounds, so one that has been made can seem unstable, most of all where that element is among its competing phases.", "r²SCAN can give a metal moments that are too large, or that the real one lacks, and can choose the wrong order."], "caution": "Some of these results are doubtful; see the notes after them.", "structure": {"origin_choice": 2, "cell": {"a": 4.115, "c": 9.441}, "sites": [["Y", "2c", 0.25, 0.25, 0.2389], ["Co", "2a", 0.75, 0.25, 0], ["Co", "2c", 0.25, 0.25, 0.6267], ["Ga", "2b", 0.75, 0.25, 0.5], ["Ga", "2c", 0.25, 0.25, 0.8746]], "relaxed_in": "r²SCAN", "starting_structure": "a calculated one from the Alexandria database"}, "values": {"sites": {"Y": {"Vzz_1e21_V_per_m2": 1.54, "asymmetry": 0.0}, "Co1": {"Vzz_1e21_V_per_m2": 2.31, "asymmetry": 0.0, "isotope": "59Co", "quadrupole_coupling_size_MHz": 23.4, "highest_NQR_line_MHz": 5.02}, "Co2": {"Vzz_1e21_V_per_m2": 0.18, "asymmetry": 0.0, "isotope": "59Co", "quadrupole_coupling_size_MHz": 1.82, "highest_NQR_line_MHz": 0.39}, "Ga1": {"Vzz_1e21_V_per_m2": -1.73, "asymmetry": 0.0, "Vzz_axis": "along c", "isotope": "69Ga", "quadrupole_coupling_size_MHz": 7.15, "highest_NQR_line_MHz": 3.58}, "Ga2": {"Vzz_1e21_V_per_m2": -1.1, "asymmetry": 0.0, "Vzz_axis": "along c (towards a neighbouring Co)", "isotope": "69Ga", "quadrupole_coupling_size_MHz": 4.57, "highest_NQR_line_MHz": 2.28}}}, "ground_state": {"method": "r²SCAN", "program": "dft", "energy_above_hull_meV_per_atom": 146, "magnetic_order": "antiferromagnetic"}, "notes_on_the_results": {"notes": ["By Löwdin's projections, Ga1's p orbital along the axis of Vzz holds 0.87 electrons, and the two across it 0.75 each on average; Ga2's p orbital along the axis of Vzz holds 0.89 electrons, and the two across it 0.90 each on average. These counts move charge from anions to cations, so they compare only between sites with like neighbours, and to about 0.03 electron. In our tests an imbalance of under 0.2 electron followed the gradient poorly.", "At Y, Co1 and Co2, a coarser mesh of k-points may change the gradient by up to a quarter, or by 0.04 × 10²¹ V/m² where it is small.", "The remaining notes are on the crystal's structure and ground state.", "Another structure of this formula, one from OQMD in space group I4/mmm, lies 52 meV per atom below the crystal."]}, "run_times": {"this_property": ["r²SCAN single point with electric field gradients, 2 runs (10 atoms, spin-polarised): 96 s (1,152 k-points) and 4.8 min (2,352 k-points) on 16 vCPUs (Intel Xeon).", "r²SCAN single point (10 atoms, 576 k-points, spin-polarised): 1.8 min on 16 vCPUs (Intel Xeon).", "Together these used 2.2 vCPU-hours."]}}